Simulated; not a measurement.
{"formula": "CdZn7Se8", "space_group": "F-43m", "property": "core-level shift in X-ray photoemission", "of": {"line": "Cd 3d", "reference": "cadmium, in space group 194"}, "method": {"name": "r²SCAN without spin–orbit coupling, with a core electron taken out of one atom in a supercell of 64 atoms, and the valence electrons relaxed (ΔSCF). Our own script subtracts the reference crystal's result", "program": "VASP 6.6.1, with our DFT code and pydefect 0.10.1 for a charged supercell's images", "known_error": "In our tests on 31 lines of mostly covalent crystals with a gap and no oxygen or halogen, it missed the measured shifts by 0.3 eV on average, usually too high, and by about 0.9 in diamond, AlN and ZnS, while in ionic oxides most shifts were about 1 eV too high."}, "notes": ["The hole leaves the supercell charged. The screening part includes a correction of +0.28 eV for its periodic images, with the electrons' permittivity of 6.4 that our DFT code gives in r²SCAN.", "Counted from the valence band's top, as the known error's measurements of such crystals are too, a shift tells as much of that top as of the atom's charge. Counted from the Fermi level, as most spectra are, the line would lie higher by up to that top's real distance from the conduction band. The top is r²SCAN's, whose error differs between kinds of state, so a small shift between two crystals with unlike tops may be the functional's.", "A positive shift is a higher binding energy than the reference's. The initial-state part is from the level's depth in the ground state, and the screening part is positive where the hole is screened less well than in the reference. Satellites, vibrations and surfaces are left out.", "The level's depth is from the crystal's own cell, and the screening part from two runs of the supercell with the same settings, with the hole and without. There the hole's atom is a species of its own, and the others may have softer PAW files.", "The reference was calculated at its measured structure.", "The remaining notes are on the crystal's structure and ground state.", "The gap in r²SCAN is typically 20 to 30% too narrow, by our tests."], "structure": {"cell": {"a": 11.452}, "sites": [["Cd", "4a", 0, 0, 0], ["Zn", "4b", 0.5, 0.5, 0.5], ["Zn", "24g", 0.0007, 0.25, 0.25], ["Se", "16e", 0.3749, 0.3749, 0.3749], ["Se", "16e", 0.8692, 0.8692, 0.8692]], "relaxed_in": "r²SCAN", "starting_structure": "an ordered model of a disordered alloy, made by putting other elements into a structure from the Materials Project or the Crystallography Open Database and relaxing it with the learned potential PET-OMat"}, "values": {"binding_energy_from_the_valence_band_top_eV": 404.2, "binding_energy_shift_eV": -1.0, "initial_state_part_eV": -1.96, "screening_part_eV": 0.97, "counted_from": "the valence band's top", "reference_counted_from": "the Fermi level"}, "ground_state": {"method": "r²SCAN", "program": "our DFT code", "energy_above_hull_meV_per_atom": 12, "magnetic_order": "none"}, "run_times": {"this_property": ["Our DFT code, r²SCAN DFPT permittivity and Born charges with their ground state (16 atoms, 4×4×4 k-mesh, further k-points of its own for the field's response): 34 s on 16 vCPUs (AMD EPYC).", "pydefect, image-charge correction: 2 s on 4 vCPUs (AMD EPYC).", "Its runs, timed or not, include those on its reference."]}}